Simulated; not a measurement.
{"formula": "BaSi(PO4)2", "space_group": "C2/m", "property": "point defect", "of": {"defect": "interstitial Si"}, "method": {"name": "r²SCAN supercell at one k-point, searched from several starting structures in PBEsol, relaxed in VASP, given its energies by single points in our DFT code, corrected for its size, and set against HSE06's band edges", "program": "VASP 6.6.1 for the supercells' structures, with our DFT code for their energies, our DFT code for the band edges and the permittivity, and pydefect 0.10.1 for the correction", "known_error": "This sort of defect wasn't checked systematically, but donors' levels deeper than 0.1 eV were 0.4 eV from measured ones on average, and anion vacancies' 0.6 eV; formation energies were 0.5 eV off for Schottky and Frenkel pairs, nearly all in halides, and a like calculation of neutral oxygen vacancies was 0.8 eV off. All those tests but the oxygen vacancies' had VASP's energies for the supercells, and not our DFT code's. The cells weren't relaxed again in our DFT code, which would usually change the energies only slightly. A capture's relaxation and emission peak are more sensitive to that."}, "notes": ["Charges from +4 to −2 were calculated, in a supercell of 96 atoms whose images lie 10.5 Å apart. There, at one mean-value k-point, away from Γ, VASP relaxed 26 defect structures with PBEsol, and then, with r²SCAN, the best at each charge that the defect held. A relaxation stops, often at its first step in the second functional, once it is predicted to gain under 4 meV more in the first or 8 meV in the second, and that gain is counted. One that runs out of steps may have up to 50 meV left. The size correction (after Kumagai and Oba) uses a static permittivity of 7.1 to 9.3 by axis.", "The remaining notes are on the crystal's structure and ground state.", "The gap in r²SCAN is typically 20 to 30% too narrow, by our tests."], "caution": "Some of these results are doubtful; see the notes after them.", "structure": {"cell": {"a": 7.902, "b": 4.974, "c": 7.658, "beta": 94.73}, "sites": [["Ba", "2a", 0, 0, 0], ["Si", "2c", 0, 0, 0.5], ["P", "4i", 0.3658, 0, 0.6909], ["O", "4i", 0.2171, 0, 0.5524], ["O", "4i", 0.3203, 0, 0.8793], ["O", "8j", 0.0233, 0.2478, 0.3348]], "relaxed_in": "r²SCAN", "starting_structure": "a calculated one from the Open Quantum Materials Database"}, "values": {"host_band_gap_eV": 7.39, "stable_charges": [4, 2, 0, -1, -2], "transition_levels": [{"charges": "+4/+2", "above_valence_band_eV": 2.6, "below_conduction_band_eV": 4.79}, {"charges": "+2/0", "above_valence_band_eV": 3.51, "below_conduction_band_eV": 3.88}, {"charges": "0/-1", "above_valence_band_eV": 5.59, "below_conduction_band_eV": 1.8}, {"charges": "-1/-2", "above_valence_band_eV": 5.67, "below_conduction_band_eV": 1.73}], "formation_energy_with_fermi_level_at_valence_band_top_eV": {"+4": -5.63, "+3": -2.25, "+2": -0.42, "0": 6.61, "-1": 12.2, "-2": 17.87}, "formation_energy_with_fermi_level_in_mid_gap_eV": 6.61, "growth_for_these_energies": {"favours_the_defect": "most", "chemical_potentials_from_elements_at_0_K_eV": {"Si": -2.43}, "in_equilibrium_with": ["elemental P", "solid SiO₂ from the Materials Project", "solid Ba₂P₂O₇ from the Materials Project"]}, "opposite_growth": {"chemical_potentials_from_elements_at_0_K_eV": {"Si": -7.12}, "in_equilibrium_with": ["O₂ gas at 1000 K and 1 bar", "solid BaP₂O₆ from the Materials Project"], "adds_to_formation_energy_eV": 4.69}, "unpaired_electrons": {"+4": 0, "+2": 0, "0": 0, "-1": 1, "-2": 0}, "capture_of_a_carrier": {"charge_before": -1, "captures": "hole", "zero_phonon_line_eV": 5.59, "relaxation_energy_eV": 1.84, "mean_phonon_energy_meV": null, "huang_rhys_factor": null, "classical_barrier_to_nonradiative_capture_eV": null, "emission_peak_if_radiative_eV": 3.75, "emission_width_at_300_K_eV": 0.83}}, "ground_state": {"method": "r²SCAN", "program": "our DFT code", "energy_above_hull_meV_per_atom": 0, "magnetic_order": "none"}, "notes_on_the_results": {"notes": ["Aligned by the mean electrostatic potential, HSE06's valence-band top lies 0.87 eV below r²SCAN's, and its conduction-band bottom 0.32 eV above r²SCAN's, whose gap is 6.20 eV with the supercell's settings. Unless it is said below, a deep level stays put while those edges move, so its depth changes by that edge's shift.", "The formation energies and levels are from single points in our DFT code with r²SCAN, at the same k-point, on the structures that VASP relaxed: the perfect cell's and the defect's at charges of +4, +3, +2, +1, 0, −1 and −2. The elements' energies are our DFT code's too, as the chemical potentials are. The structures, the spins, the orbitals that decide which states count and the relaxation that follows a capture are VASP's. So are r²SCAN's own gap and band edges above, and the energy by which the perfect crystal traps a carrier, which therefore compares only roughly with the energies here.", "The level (+4/+2) takes more than one electron at once (negative U), and there the charge +3 lies 0.78 eV higher. The level (+2/0) takes more than one electron at once (negative U), and there the charge +1 lies 1.08 eV higher.", "At a charge of +2, it has 3 O at 1.82 to 1.91 Å. At a charge of +4, it has 4 O at 1.58 to 1.66 Å, and 2 O atoms have moved 1.9 Å towards it. At a charge of 0, it has 2 O at 1.58 to 1.74 Å, and one O atom has moved 2.5 Å off its site. At a charge of −1, with one unpaired electron and 66% of the atoms' spin on one Si, one P and one O, it has 3 O at 1.59 to 1.88 Å, and one P atom has moved 1.9 Å away from it. At a charge of −2, it has 2 O at 1.63 to 1.69 Å, and one P atom has moved 1.7 Å away from it.", "From its element at 0 K, whatever else that would form, it costs 2.43 eV less.", "At a charge of −1 the defect can capture a hole from the valence-band top, which frees 5.59 eV. The atoms then rearrange, by 22.1 amu^½ Å in mass-weighted distance, and give 1.84 eV to phonons, so the emission peaks at 3.75 eV. Of that relaxation, 0.43 eV is the correction for the cell's size, mostly for the ions' polarisation beyond it. The motion and its forces are only those within the cell. An atom moves by 1.5 Å or more, so that distance is too long if a like site lies nearer. By the forces that set off that motion, the phonons' mean energy is 52 meV, and so the Huang–Rhys factor is 36. That makes the band 0.73 eV wide at half its height in the cold, and 0.83 eV at 300 K. The two states' parabolas cross 1.9 eV up, which is the classical barrier to capture without light. Any error in HSE06's gap passes into these energies. One pair of parabolas doesn't describe so long a move, so the phonons' energy, the Huang–Rhys factor and the barrier can't be trusted. The hole is taken from its band's edge, though by this method it first traps itself in this crystal, by 0.62 eV, which would lower the zero-phonon line by as much. In our tests in GaN, this method's emission peaks were 0.15 to 0.9 eV too low.", "With the Fermi level at the valence-band top, the formation energy is 4.18 eV at a charge of +1. By these runs that charge is never stable.", "O₂ is taken as no richer than at 1000 K and 1 bar, and all else is at 0 K. With the Fermi level less than 1.41 eV above the valence-band top its energy is below zero, so it would form until it had pushed the Fermi level back.", "The size correction reaches 3.7 eV, so the energy at a charge of +4 and +3 is less sure. The charge −1 is stable by only 0.04 eV, which is within this method's error, so it may not be stable at all. Each charge's spin was chosen at a k-point that splits degenerate levels, and in PBEsol unless another came close there, so a higher one may be the true one. Only its likeliest places were calculated, so a lower one may have been missed. Only the nearest neighbours are listed, so longer bonds may be left out. HSE06 often makes so wide a gap too narrow, by a few tenths of an eV or, in the widest, by over 2 eV, so levels may lie further from one edge or both than is given, and one just inside the true gap may be missed. The edges' error also passes into the formation energies of charged states, and of those with a shallow or localised carrier."]}, "run_times": {"this_property": ["Our DFT code, r²SCAN single point, 9 runs: from 7 s (12 atoms, 64 k-points) to 2.1 min (97 atoms, 1 k-point, spin-polarised, charged cell) on 4 vCPUs, summing to 13 min.", "Our DFT code, HSE06 single point with band energies (12 atoms, 36 k-points, bands at 2 k-points): 30 s on 16 vCPUs (AMD EPYC).", "Our DFT code, r²SCAN single point with band energies (12 atoms, 147 k-points, bands at 4 k-points): 12 s on 4 vCPUs (AMD EPYC).", "Our DFT code, r²SCAN DFPT Γ-point phonons, permittivity and Born charges with their ground state (12 atoms, 64 k-points, further k-points of its own for the field's response): 18 s on 16 vCPUs (AMD EPYC).", "pydefect, finite-size charge corrections, 28 runs: 2 to 3 s each on 4 vCPUs (AMD EPYC), summing to 72 s.", "Its runs, timed or not, include those on the perfect crystal, and any on an element, but not those behind its hull of competing phases."]}}